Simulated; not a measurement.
{"formula": "BaNiF6", "space_group": "R-3m", "property": "refractive index and optical absorption", "method": {"name": "r²SCAN+U by independent particles, moved to HSE06's gap, without excitons, local fields, phonons or spin–orbit coupling", "program": "dft"}, "notes": ["The onsets share the error of HSE06's gap. In our tests on eight compounds of Cr, Fe, Co or Ni without moments, HSE06's gap was always wider than the measured one, by 0.5 to 2.3 eV, about as much as it lay above plain r²SCAN's.", "Coordinates of k are in the reciprocal axes of the conventional cell.", "The remaining notes are on the crystal's structure and ground state.", "A crystal with this formula and space group has been made, but this one began from another, predicted structure, and needn't have the same arrangement of atoms.", "In a compound of low-spin Fe, Co or Ni without moments, the gap in r²SCAN+U can be too wide as well as too narrow."], "caution": "Some of these results are doubtful; see the notes after them.", "values": {"refractive_index_at_long_wavelengths": 1.72, "electronic_permittivity": 2.95, "refractive_index_at_589_nm": 1.76, "refractive_index_at_589_nm_by_polarisation": {"across c": 1.76, "along c": 1.78}, "birefringence_at_long_wavelengths": 0.016, "birefringence_at_589_nm": 0.02, "abbe_number": 22, "onset_of_direct_absorption_at_1_per_μm_eV": 4.58, "onset_above_band_gap_eV": 0.26, "onset_of_direct_absorption_at_10_per_μm_eV": 4.68, "direct_absorption_at_589_nm_per_μm": 0, "efficiency_of_an_ideal_solar_cell_0.5_μm_thick_by_direct_absorption_percent": 0.0}, "structure": {"cell": {"a": 5.173, "c": 14.16}, "sites": [["Ba", "3a", 0, 0, 0], ["Ni", "3b", 0, 0, 0.5], ["F", "18h", 0.1602, 0.8398, 0.427]], "relaxed_in": "r²SCAN+U (U = 2.4 eV on Ni)", "starting_structure": "a calculated one from the Alexandria database"}, "ground_state": {"method": "r²SCAN+U", "program": "dft", "energy_above_hull_meV_per_atom": 27, "magnetic_order": "none"}, "notes_on_the_results": {"notes": ["The shift to HSE06's gap, of 1.65 eV, is probably set by d or f levels. It would then be false for the other transitions, and this spectrum far from the real one.", "Every transition is moved up by 1.65 eV, which makes the least direct gap 4.36 eV, as in HSE06. The band gap in HSE06 is 4.32 eV, and without phonons nothing is absorbed between the two.", "The transition across r²SCAN+U's least direct gap, at the zone-boundary point k = (0, 0.5, 1), is forbidden or nearly so: its Kane energy 2|p|²/m is under 0.01 eV. The first transition at that point whose mean Kane energy is 1 eV or more lies 2.38 eV higher.", "Up to 11 eV, the mean ε₂, smoothed by 0.1 eV, has peaks of 4.3 at 5.1 eV, 3.3 at 5.7 eV and 5.6 at 7.2 eV.", "If this gap lies between the filled and the empty d levels of Ni, HSE06 may overstate it, since in pyrite it sets such levels over 1 eV farther apart than GW does (Zhang and Jiang, 2021, Front. Chem. 9, 747972). The onsets would then be too high, and the index too low.", "The remaining notes are on the crystal's structure and ground state.", "The crystal lies 27 meV per atom above another structure of this formula, one from the Materials Project in space group R-3m too but with its atoms arranged differently."], "on_the_method": {"known_error": "In our test on pyrite, in which so large a shift was set by d levels, this method put the edge of absorption over 1 eV too high."}}, "run_times": {"this_property": ["HSE06 single point with band energies (8 atoms, 108 k-points, bands at 2 k-points): 16 s on 16 vCPUs (Intel Xeon).", "r²SCAN+U single point with independent-particle optics (8 atoms, 7×7×7 k-mesh, 70 bands, k·p interpolation between the k-points): 33 s on 4 vCPUs (Intel Xeon).", "r²SCAN+U single point with independent-particle optics (8 atoms, 7×7×7 k-mesh, 1 k-point for the optics, 24 empty bands): 15 s on 4 vCPUs (Intel Xeon).", "Together these used 7.5 vCPU-minutes."]}}